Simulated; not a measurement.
{"formula": "AsSeI", "space_group": "P2_1/c", "property": "relaxed structure and ground state", "method": {"name": "r²SCAN+rVV10", "program": "dft", "spin_orbit_shift_from": {"band gap": "r²SCAN+rVV10+SOC", "formation energy": "r²SCAN+rVV10+SOC"}, "in_general": "The crystal is relaxed with density functional theory in a plane-wave PAW code, using r²SCAN+rVV10, with spin. That is r²SCAN, a meta-GGA functional, with the nonlocal rVV10 term for dispersion forces. DFT starts from a learned potential's guess (PET-MAD or PET-OMat) where that lies near the starting structure, and from the starting structure too where the guess goes far. A few collinear magnetic orders are tried wherever a moment survives, and the relaxation keeps the starting symmetry unless such an order lowers it. All this is at 0 K, for perfectly ordered crystals, without zero-point energy, spin–orbit coupling or a Hubbard U."}, "values": {"volume_Å3_per_atom": 30.05, "density_g_per_cm3": 5.17, "formation_energy_eV_per_atom": -0.185, "cohesive_energy_eV_per_atom": 2.59, "band_gap_eV": 1.58, "least_direct_gap_eV": 1.64, "formation_energy_with_spin_orbit_eV_per_atom": -0.181, "band_gap_with_spin_orbit_eV": 1.54, "magnetic_order": "none"}, "structure": {"cell": {"a": 8.903, "b": 4.097, "c": 13.001, "beta": 130.51}, "sites": [["As", "4e", 0.2207, 0.1269, 0.3616], ["Se", "4e", 0.0882, 0.5458, 0.1853], ["I", "4e", 0.3587, -0.0036, 0.0808]], "relaxed_in": "r²SCAN+rVV10", "starting_structure": "a measured one from the Crystallography Open Database", "before_relaxation": {"space_group": "P2_1/c", "cell": {"a": 8.839, "b": 4.189, "c": 12.729, "beta": 129.99}, "sites": [["As", "4e", 0.2187, 0.1378, 0.3608], ["Se", "4e", 0.0844, 0.5389, 0.1814], ["I", "4e", 0.3577, 0.0106, 0.0819]]}}, "measured": ["Measured at an unlisted temperature: a = 8.839 Å, b = 4.189 Å, c = 12.729 Å and β = 129.99° (Doklady Akademii Nauk SSSR 251, 1396, 1980; COD 1530126). The relaxed volume is 0.1% smaller. In the measured cell, the relaxed fractional coordinates put every atom within 0.07 Å of its measured place."], "notes_on_the_results": {"notes": ["Relaxed AsSeI: space group P2_1/c, 12 atoms in the primitive cell, 30.05 Å³ per atom, 5.17 g/cm³", "Neighbours: As has 2 Se at 2.42 and 2.47 Å (95° apart) and 1 I at 2.73 Å [AsSe₂I trigonal pyramid]. Se has 2 As at 2.42 and 2.47 Å (96° apart). I has 1 As at 2.73 Å.", "The strongest bonds, judged by their lengths, form chains, and the shortest contact between those is As–I at 3.64 Å.", "Formation energy: −0.185 eV per atom, from grey As (space group R-3m), trigonal Se (space group P3_121) and solid I₂ (space group Cmce).", "Magnetism: no moments survive from a start with parallel spins.", "Band gap (r²SCAN+rVV10): 1.58 eV, indirect, from Γ to the zone-boundary point k = (0.5, 0, 0). The least direct gap is 1.64 eV, at the zone-boundary point k = (0.5, 0, 0). Here k is in the reciprocal axes of the conventional cell.", "Band gap in r²SCAN+rVV10, with spin–orbit coupling: 1.54 eV, against 1.58 eV without it. With it the least direct gap is 1.59 eV.", "In r²SCAN+rVV10 the coupling raises the formation energy by 0.004 eV per atom, to −0.181."]}, "run_times": {"this_calculation": ["r²SCAN+rVV10 single point, 2 runs (12 atoms): 17 s (16 k-points) and 71 s (24 k-points, spin-polarised) on 4 vCPUs (Intel Xeon).", "r²SCAN+rVV10 relaxation, 2 runs (12 atoms): 34 s (108 k-points, 5 steps) and 51 s (24 k-points, 11 steps) on 16 vCPUs (AMD EPYC).", "r²SCAN+rVV10 single point with band energies (12 atoms, 30 k-points, bands at 85 k-points): 13 s on 16 vCPUs (AMD EPYC).", "r²SCAN+rVV10 single point with band energies (12 atoms, 30 k-points, bands at 22 k-points): 33 s on 4 vCPUs (Intel Xeon).", "r²SCAN+rVV10+SOC single point with band energies (12 atoms, 16 k-points, bands at 14 k-points): 49 s on 16 vCPUs (AMD EPYC).", "Together these used 47 vCPU-minutes."]}}